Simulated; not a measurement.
{"formula": "InN", "space_group": "Fm-3m", "property": "orbital make-up of the electronic states", "method": {"name": "r²SCAN, with Löwdin's projections of the states", "program": "our DFT code", "known_error": "In our tests on 61 crystals, our DFT code and VASP agreed within 0.05 eV on a centre and 1 point on a share nine times in ten, but another choice of orbitals often changes a share by 10 to 60% of itself, and typically moves a centre by 0.1 eV, or by 0.3 for an early metal's d and 0.7 for a metal's p."}, "notes": ["Our DFT code projects the states on free atoms' orbitals, made orthogonal by Löwdin's method, and our own script averages over energy, so counts and shares are approximate.", "A shell's centre is the mean energy of the middle 80% of its filled states, over all its element's atoms, and its marks are the means around their 10% and 90% points. Its count includes its share of the bonds, so a formally empty shell has one too.", "What a shell has below the lowest energy that is counted, as in the 2s bands of N, O and F, is left out, so its count can be short.", "Energies are from the valence-band top, and states are counted down to −12 eV, or −17 for In 5s. A shell may have gaps between its marks, so its centre is a mean and needn't be a level. Weight in a distant band can pull a mark far out, and the centre too.", "The shares of the highest filled and the lowest empty state are means over any states that are degenerate with them. Those within 0.3 eV can differ, since a flatter band nearby can outweigh that state.", "These states are calculated without spin–orbit coupling, which would split In 5p.", "The remaining notes are on the crystal's structure and ground state.", "A real form can lie above another if it is made at high pressure or temperature. DFT can also misrank two forms, as r²SCAN puts rutile above anatase, and hcp Co above bcc."], "caution": "Some of these results are doubtful; see the notes after them.", "values": {"filled_shells": {"In 5s": {"electrons_per_atom": 0.7, "centre_eV": -5.88, "lower_mark_eV": -14.3, "upper_mark_eV": -2.8}, "In 5p": {"electrons_per_atom": 0.9, "centre_eV": -3.42, "lower_mark_eV": -6.9, "upper_mark_eV": -1.2}, "N 2p": {"electrons_per_atom": 4.2, "centre_eV": -2.43, "lower_mark_eV": -5.5, "upper_mark_eV": -0.4}}, "shares_within_0.3_eV_of_the_valence_band_top_percent": {"N 2p": 93, "In 5p": 2, "the rest": 5}, "shares_within_0.3_eV_of_the_conduction_band_bottom_percent": {"In 5s": 46, "N 2p": 9, "In 5p": 2, "the rest": 42}, "shares_of_the_highest_filled_state_percent": {"N 2p": 95, "the rest": 5}, "shares_of_the_lowest_empty_state_percent": {"In 5s": 53, "the rest": 47}}, "structure": {"cell": {"a": 4.655}, "sites": [["In", "4a", 0, 0, 0], ["N", "4b", 0.5, 0.5, 0.5]], "relaxed_in": "r²SCAN", "starting_structure": "a calculated one from the Materials Project"}, "ground_state": {"method": "r²SCAN", "program": "our DFT code", "energy_above_hull_meV_per_atom": 169, "magnetic_order": "none"}, "notes_on_the_results": {"notes": ["At the conduction-band bottom the band is so light that few k-points lie near it, so the shares within 0.3 eV of it may be off by 10 points.", "The rest of the states lies in shells that aren't named, such as most elements' outer s, or in no orbital, as between the atoms. At the conduction-band bottom it is so large that the named shells are a poor description.", "The remaining notes are on the crystal's structure and ground state.", "The crystal lies 169 meV per atom above another structure of this formula, a measured one (COD 1010169) in space group P6_3mc.", "In r²SCAN, a gap as narrow as this crystal's is often half the real one, or less."]}, "run_times": {"this_property": ["Our DFT code, r²SCAN single point with density of states (2 atoms, 11×11×11 k-mesh, 21×21×21 k-mesh for the density of states): 3 s on 4 vCPUs (AMD EPYC)."]}}